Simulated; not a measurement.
{"formula": "Sc2Ta4In3C3", "space_group": "C2/c", "property": "relaxed structure and formation energy", "method": {"name": "r²SCAN", "program": "dft", "known_error": "On alloys and other crystals with few anions or none in our tests, it missed measured formation enthalpies by 0.05 eV per atom and volumes by 1.5% on average. Its competing phases and elements may have used any of our builds. Put on one zero, their energies agreed within 0.13 meV per atom in nine of ten, but about one magnetic run in fifty ended in another state."}, "notes": ["A learned potential took the relaxation's first steps, and DFT finished it. No distortion of lower symmetry was looked for, except any that an order of spins or orbitals brings, so the crystal may be unstable against one.", "The values with spin–orbit coupling rest on a further run, with no atom moved. All the others leave it out.", "The hull is built from a list of measured and predicted phases of these elements, in the same method. Most of those were relaxed by a learned potential and then loosely by DFT, which in a few left the potential's cell as it was.", "In our tests the cohesive energies of 22 transition metals missed by 0.4 eV per atom on average, and a compound carries its elements' errors in proportion.", "The states at the Fermi level are averaged over about 0.1 eV.", "A label such as Ta1 counts that element's sites, in the structure's order.", "Our list of phases has no other structure of this formula, so none was compared."], "structure": {"cell": {"a": 9.707, "b": 5.604, "c": 14.725, "beta": 102.8}, "sites": [["Sc", "8f", 0.048, 0.0793, 0.909], ["Ta", "8f", 0.1095, 0.4073, 0.0776], ["Ta", "8f", 0.2285, 0.4216, 0.4225], ["In", "4e", 0, 0.5585, 0.25], ["In", "8f", 0.1799, 0.0961, 0.2522], ["C", "4c", 0.25, 0.25, 0], ["C", "8f", 0.0858, 0.2571, 0.5]], "relaxed_in": "r²SCAN", "before_relaxation": {"source": "a calculated one from the Open Quantum Materials Database", "space_group": "C2/c", "cell": {"a": 9.731, "b": 5.617, "c": 14.827, "beta": 102.76}, "sites": [["Sc", "8f", 0.0486, 0.0798, 0.91], ["Ta", "8f", 0.1096, 0.4074, 0.078], ["Ta", "8f", 0.2282, 0.4213, 0.4221], ["In", "4e", 0, 0.5621, 0.25], ["In", "8f", 0.1775, 0.0927, 0.2523], ["C", "4c", 0.25, 0.25, 0], ["C", "8f", 0.0858, 0.257, 0.5]]}}, "values": {"formation_energy_eV_per_atom": -0.621, "energy_above_hull_meV_per_atom": 24, "cohesive_energy_eV_per_atom": 6.45, "band_gap_eV": 0.0, "states_at_fermi_level_per_eV_per_atom": 0.39, "unenhanced_sommerfeld_coefficient_mJ_per_K2_per_mol_of_atoms": 0.93, "density_g_per_cm3": 10.15, "volume_Å3_per_atom": 16.27, "magnetic_order": "none", "formation_energy_with_spin_orbit_eV_per_atom": -0.624, "band_gap_with_spin_orbit_eV": 0.0, "states_at_fermi_level_with_spin_orbit_per_eV_per_atom": 0.4, "dimensions_of_bonding": 3, "is_polar": false, "nearest_neighbours_Å": {"Ta–C": 2.15, "Sc–C": 2.29, "Sc–In": 3.03}, "neighbours": {"Sc": "3 C (2 at 2.29 and 1 at 2.32 Å), 3 In (1 at 3.03, 1 at 3.04 and 1 at 3.06 Å), 8 Ta at 3.04 to 3.29 Å and 1 Sc at 3.15 Å", "Ta1 and Ta2": "3 C at 2.15 to 2.19 Å, 5 Ta at 2.94 to 3.28 Å, 4 Sc at 3.04 to 3.29 Å and 3 In at 3.05 to 3.08 Å", "In1 and In2": "2 Sc at 3.03 to 3.06 Å, 4 Ta at 3.05 to 3.08 Å and 6 In at 3.12 to 3.48 Å", "C1 and C2": "4 Ta at 2.15 to 2.19 Å and 2 Sc at 2.29 to 2.32 Å [CTa₄Sc₂ octahedron, angles 85 to 98°]"}, "lowest_mixture_of_other_formulas": [{"formula": "Ta2C", "space_group": "P-3m1", "share_of_atoms": 0.375, "formation_energy_eV_per_atom": -0.698, "structure_is_from": "the Materials Project"}, {"formula": "ScIn2", "space_group": "Cmmm", "share_of_atoms": 0.375, "formation_energy_eV_per_atom": -0.467, "structure_is_from": "the Materials Project"}, {"formula": "ScTa2C3", "space_group": "Immm", "share_of_atoms": 0.25, "formation_energy_eV_per_atom": -0.83, "structure_is_from": "Alexandria"}], "energy_above_that_mixture_meV_per_atom": 24}, "notes_on_the_results": {"notes": ["Through its 3 C, Sc shares edges with 1 Sc and 2 Ta, and corners with 1 Sc (Sc–C–Sc 180°) and 8 Ta. Through its 3 C, each Ta shares edges with 1 Sc and 2 Ta, and corners with 4 Sc and 5 Ta (Ta–C–Ta 94 to 180°). That count leaves out In.", "The formation energy is relative to hcp Sc (ferromagnetic in r²SCAN, unlike the real metal; the moments lower that metal by about 40 meV per Sc atom), bcc Ta, tetragonal In and graphite.", "No lower state came from starting with parallel or opposed spins."]}, "run_times": {"relaxation_and_ground_state": ["The learned potential PET-MAD, first guess at the structure, which DFT may not use (24 atoms): 15 s on 4 vCPUs (AMD EPYC).", "r²SCAN single point (24 atoms, 24 k-points, spin-polarised): 34 s on 4 vCPUs (Intel Xeon).", "r²SCAN single point, 12 runs: from 7 s (24 atoms, 100 k-points, light settings) to 55 s (24 atoms, 100 k-points, spin-polarised, light settings) on 16 vCPUs (Intel Xeon), summing to 6.5 min.", "r²SCAN relaxation, 2 runs (24 atoms): 24 s (96 k-points, 6 steps) and 56 s (243 k-points, 4 steps) on 16 vCPUs (Intel Xeon).", "r²SCAN single point with band energies (24 atoms, 120 k-points, bands at 164 k-points): 45 s on 16 vCPUs (Intel Xeon).", "r²SCAN single point with density of states (24 atoms, 50 k-points, 400-point k-mesh for the density of states): 27 s on 16 vCPUs (AMD EPYC).", "r²SCAN+SOC single point with density of states (24 atoms, 50 k-points, 400-point k-mesh for the density of states): 95 s on 16 vCPUs (Intel Xeon).", "Together these used 2.9 vCPU-hours."]}}